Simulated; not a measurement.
{"formula": "YCdInS4", "space_group": "Imma", "property": "pair of antisites", "of": {"defect": "In and Y on each other's sites", "charge": 0}, "method": {"name": "r²SCAN supercell, relaxed in a fixed cell", "program": "dft", "known_error": "It wasn't checked against measurement; in our tests larger cells changed it by up to 0.52 eV, and may change it by more where the two atoms aren't neighbours or leave their sites."}, "notes": ["Two nearby atoms of unlike elements, from among Cd, In and Y, were exchanged in a supercell of 70 atoms that repeats every 11.1 Å, and all atoms were relaxed in the fixed cell.", "Only the neutral defect was calculated, though in a crystal with a gap a charged one may cost less.", "The remaining notes are on the crystal's structure and ground state.", "The gap in r²SCAN is typically 20 to 30% too narrow, by our tests."], "caution": "Some of these results are doubtful; see the notes after them.", "values": {"energy_to_exchange_two_nearby_atoms_eV": -0.19}, "structure": {"cell": {"a": 7.812, "b": 7.873, "c": 11.12}, "sites": [["Y", "4a", 0, 0, 0], ["Cd", "4e", 0, 0.25, 0.6239], ["In", "4c", 0.25, 0.25, 0.25], ["S", "8h", 0, 0.0223, 0.2469], ["S", "8i", 0.2385, 0.25, 0.0109]], "relaxed_in": "r²SCAN", "starting_structure": "a calculated one from the Alexandria database"}, "ground_state": {"method": "r²SCAN", "program": "dft", "energy_above_hull_meV_per_atom": 31, "magnetic_order": "none"}, "notes_on_the_results": {"notes": ["The cheapest pair is In–Y (3.93 Å), whose exchange takes −0.19 eV. Since that is below zero, the crystal is lower with some atoms exchanged than in this order.", "The mean distance to the atoms that were nearest to each site goes from 2.65 to 2.74 Å with Y on In's site (6 S) and from 2.73 to 2.64 Å with In on Y's site (6 S).", "The crystal's gap in r²SCAN is 1.63 eV, and the swap leaves no level deep in it, and no free electrons or holes.", "A learned potential (PET-OMat) gave DFT its first guesses, and found no other low minimum by pushing the atoms around this pair, leaving aside any in which it goes back. Also relaxed: Cd–In (4.59 Å), 0.52 eV higher; Cd–In (4.61 Å), 0.54 eV higher. Further pairs were relaxed only with that potential, which puts Cd–Y (4.59 Å) and Cd–Y (4.62 Å) higher, though it can misrank them."]}, "run_times": {"this_property": ["The learned potential PET-OMat, relaxations of a supercell with an antisite pair (70 atoms, 5 defect positions): 27 s on 16 vCPUs (Intel Xeon).", "r²SCAN relaxation in a fixed cell, 4 runs (70 atoms, 4 k-points): from 18 s to 21 s (both of those: 4 steps) on 16 vCPUs (AMD EPYC), summing to 75 s.", "r²SCAN single point, 7 runs (70 atoms): from 21 s (4 k-points, spin-polarised) to 43 s (16 k-points) on 16 vCPUs (AMD EPYC), summing to 3.3 min.", "r²SCAN single point, 2 runs (14 atoms): 13 s (20 k-points) and 22 s (80 k-points) on 4 vCPUs (Intel Xeon).", "Together these used 82 vCPU-minutes.", "Its runs, timed or not, include those on the perfect crystal."]}}